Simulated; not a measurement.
{"formula": "Mg3CdS4", "space_group": "P-43m", "property": "electric field gradients and quadrupole couplings", "method": {"name": "r²SCAN", "program": "dft", "known_error": "In our tests on 74 crystals, 83 quadrupole couplings of various elements lay typically 10% from the measured ones, and within 25% four times in five, though small ones can be far off."}, "notes": ["The gradients are for atoms at rest. Vzz is the tensor's principal value of largest size. A coupling is the size of eQVzz/h, for the isotope's tabulated quadrupole moment Q (Stone, IAEA, INDC(NDS)-0833, 2021).", "The remaining notes are on the crystal's structure and ground state.", "The gap in r²SCAN is typically 20 to 30% too narrow, by our tests."], "structure": {"cell": {"a": 5.714}, "sites": [["Mg", "3c", 0, 0.5, 0.5], ["Cd", "1a", 0, 0, 0], ["S", "4e", 0.2567, 0.2567, 0.2567]], "relaxed_in": "r²SCAN", "starting_structure": "a calculated one, made by putting other elements into a structure from the Materials Project or the Crystallography Open Database and relaxing it with the learned potential PET-OMat"}, "values": {"sites": {"Mg": {"Vzz_1e21_V_per_m2": -0.28, "asymmetry": 0.0, "Vzz_axis": "along ⟨100⟩", "isotope": "25Mg", "quadrupole_coupling_size_MHz": 1.32, "highest_NQR_line_MHz": 0.397}, "Cd": {"Vzz_1e21_V_per_m2": 0.0}, "S": {"Vzz_1e21_V_per_m2": 3.11, "asymmetry": 0.0, "isotope": "33S", "quadrupole_coupling_size_MHz": 5.22, "highest_NQR_line_MHz": 2.61}}}, "ground_state": {"method": "r²SCAN", "program": "dft", "energy_above_hull_meV_per_atom": 24, "magnetic_order": "none"}, "notes_on_the_results": {"notes": ["Among the atoms of Mg, Vzz lies along 3 different directions."]}, "run_times": {"this_property": ["r²SCAN single point with electric field gradients (8 atoms, 256 k-points): 6 s on 4 vCPUs (AMD EPYC)."]}}